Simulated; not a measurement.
{"formula": "TlBa2BiO6", "space_group": "C2/m", "property": "refractive index and optical absorption", "method": {"name": "r²SCAN by independent particles, moved to HSE06's gap, without excitons, local fields, phonons or spin–orbit coupling", "program": "dft", "known_error": "In our tests on 54 crystals with direct gaps over 1.2 eV, it missed the refractive index measured below the gap by 3% on average, while Abbe numbers were about a quarter too high, and absorption near the edge was often only half the measured."}, "notes": ["If p, d or f levels of Tl and Bi form a band edge, spin–orbit coupling mixes them, which can brighten a weak or forbidden transition, though not one that parity forbids, and can shrink the spread between polarisations."], "caution": "Some of these results are doubtful; see the notes after them.", "structure": {"cell": {"a": 10.481, "b": 6.056, "c": 6.142, "beta": 125.51}, "sites": [["Tl", "2a", 0, 0, 0], ["Ba", "4i", 0.2495, 0, 0.7449], ["Bi", "2d", 0, 0.5, 0.5], ["O", "4i", 0.2573, 0, 0.1905], ["O", "8j", 0.037, 0.2568, 0.2971]], "relaxed_in": "r²SCAN", "starting_structure": "a calculated one, made by putting other elements into a structure from the Materials Project or the Crystallography Open Database and relaxing it with the learned potential PET-OMat"}, "values": {"refractive_index_at_long_wavelengths": 2.56, "electronic_permittivity": 6.53, "refractive_index_at_589_nm": 2.37, "refractive_index_at_589_nm_by_polarisation": {"along b": 2.33, "at 46° from a": 2.38, "at 10° from c": 2.41}, "birefringence_at_long_wavelengths": 0.061, "birefringence_at_589_nm": 0.08, "abbe_number": null, "onset_of_direct_absorption_at_1_per_μm_eV": 1.16, "onset_above_band_gap_eV": 0.62, "onset_of_direct_absorption_at_10_per_μm_eV": 1.54, "direct_absorption_at_589_nm_per_μm": 14, "efficiency_of_an_ideal_solar_cell_0.5_μm_thick_by_direct_absorption_percent": 11.3}, "ground_state": {"method": "r²SCAN", "program": "dft", "energy_above_hull_meV_per_atom": 0, "magnetic_order": "none"}, "notes_on_the_results": {"notes": ["Every transition is moved up by 0.26 eV, which makes the least direct gap 0.54 eV, as in HSE06. That is also its band gap.", "The transition across r²SCAN's least direct gap, at Γ, is forbidden or nearly so: its Kane energy 2|p|²/m is under 0.01 eV. The first transition at that point whose mean Kane energy is 1 eV or more lies 0.68 eV higher.", "Direct absorption that is under 1 per μm, but can still matter in a thick piece, begins at the least direct gap of 0.54 eV.", "Some polarisation reaches 1 per μm at 1.13 eV, and at 1.22 eV all of them do, a spread of 0.09 eV. The first polarisation lies along b and the last at 48° from c, 90° apart.", "Up to 8 eV, the mean ε₂, smoothed by 0.1 eV, has peaks of 3.5 at 1.7 eV and 4.7 at 5.2 eV.", "Light of 589 nm lies above the direct gap, so the index there is the real part of a complex one, which we haven't tested and which can change fast with the wavelength. The mean index doesn't rise from 656 nm to 486, where it is 2.48 and 2.31, so it has no Abbe number.", "Sunlight (AM1.5G) offers 65.5 mA/cm² above the band gap of 0.54 eV, of which a film 500 nm thick on a mirror, with no reflection at its front, absorbs 45.9. With only the radiative loss of a perfect absorber with that gap, a film's efficiency would be 11.3%.", "Where absorption is strong near so narrow a direct gap, a small error in that gap changes the index greatly, even at long wavelengths. So the index, the permittivity and any birefringence may be far off.", "The onsets share the error of HSE06's gap. In our tests on 27 semiconductors to which it gave under 1 eV, HSE06 missed the measured gap by 0.2 eV on average.", "The remaining notes are on the crystal's structure and ground state.", "In r²SCAN, a gap as narrow as this crystal's is often half the real one, or less."]}, "run_times": {"this_property": ["HSE06 single point with band energies, 2 runs (10 atoms, 105 k-points): 18 s (bands at 6 k-points) and 27 s (bands at 5 k-points) on 16 vCPUs (AMD EPYC).", "r²SCAN single point with independent-particle optics (10 atoms, 192 k-points, 48-point k-mesh for the optics, 86 bands, k·p interpolation between the k-points): 43 s on 4 vCPUs (Intel Xeon).", "r²SCAN single point with independent-particle optics (10 atoms, 192 k-points, 1 k-point for the optics, 23 empty bands): 26 s on 4 vCPUs (Intel Xeon).", "Together these used 17 vCPU-minutes."]}}